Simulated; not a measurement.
{"formula": "C10H14B2Cl4N2O4Pd", "space_group": "P-1", "property": "spin–orbit splittings at the band edges", "method": {"name": "r²SCAN with spin–orbit coupling", "program": "dft", "known_error": "In our tests on 11 semiconductors with no atom heavier than tellurium, r²SCAN's split-off energies were typically 5% under the measured ones (in Carrier and Wei, arXiv:cond-mat/0403409), while its gaps are usually too narrow, and its spin splittings have had only one test against measurement (Sakano et al., arXiv:1205.3005)."}, "notes": ["The bands, and so the gap, were made self-consistent with spin–orbit coupling, with no atom moved.", "The crystal has an inversion, which with time reversal keeps every level twofold, so no band's spins are split.", "Coordinates of k are in the reciprocal axes of the conventional cell."], "caution": "The crystal's structure or ground state is in some doubt; see the notes after the results.", "structure": {"cell": {"a": 7.804, "b": 7.31, "c": 8.24, "alpha": 62, "beta": 84.47, "gamma": 78.56}, "sites": [["N", "2i", 0.5162, 0.8082, 0.3647], ["H", "2i", 0.0441, 0.6442, 0.5139], ["H", "2i", 0.1076, 0.343, -0.02], ["H", "2i", 0.2836, 0.7276, 0.3531], ["H", "2i", 0.2634, 0.2647, 0.2776], ["H", "2i", 0.2465, 0.1135, 0.6238], ["H", "2i", 0.5269, 0.8735, 0.2241], ["H", "2i", 0.5321, 0.4058, 0.1206], ["Pd", "1a", 0, 0, 0], ["B", "2i", 0.1877, 0.5385, 0.7353], ["C", "2i", 0.3736, 0.7254, 0.4461], ["C", "2i", 0.3503, 0.6455, 0.6344], ["C", "2i", 0.3675, 0.2672, 0.3539], ["C", "2i", 0.3544, 0.1861, 0.5422], ["C", "2i", 0.5166, 0.3482, 0.2671], ["O", "2i", 0.0497, 0.5428, 0.6428], ["O", "2i", 0.2008, 0.4229, 0.9205], ["Cl", "2i", 0.0161, 0.0434, 0.2586], ["Cl", "2i", 0.3006, 0.8903, 0.0042]], "relaxed_in": "r²SCAN+rVV10", "starting_structure": "a measured one from the Crystallography Open Database"}, "values": {"r²SCAN_gap_without_the_coupling_eV": 1.98, "r²SCAN_gap_with_the_coupling_eV": 1.92, "valence_top_at": "zone-boundary point k = (0.5, 0.5, 0.5)", "conduction_bottom_at": "zone-boundary point k = (0, 0.5, 0)", "valence_spin_splitting_meV": 0, "valence_spin_splitting_coefficient_α_eV_Å": 0, "conduction_spin_splitting_meV": 0, "conduction_spin_splitting_coefficient_α_eV_Å": 0}, "ground_state": {"method": "r²SCAN+rVV10", "program": "dft", "energy_above_hull_meV_per_atom": 197, "magnetic_order": "none"}, "notes_on_the_results": {"notes": ["Without the coupling, the valence edge at the zone-boundary point k = (0.5, 0.5, 0.5) has three levels within 283 meV. With it, the second pair of levels there lies 105 meV lower than the first, and the third 388 meV lower. The closest fit to one threefold level has a split-off energy of 247 meV. That doesn't count as a value, since without the coupling another level lies only 44 meV beyond them, and may be among those pairs.", "Without the coupling, the conduction edge isn't a threefold level that lies clear of the other bands, so it gets no split-off energy.", "The remaining notes are on the crystal's structure and ground state.", "The crystal's relaxation moved far from the starting structure.", "Its cell's a ends 13% longer than in the measured structure from which it began, which is beyond the usual error.", "In our tests on crystals of molecules, so narrow a gap in r²SCAN+rVV10 was typically 25 to 40% narrower than HSE06's."]}, "run_times": {"this_property": ["r²SCAN single point, 2 runs (37 atoms): 7 s (36 k-points) and 16 s (120 k-points) on 16 vCPUs (AMD EPYC).", "r²SCAN single point with band energies, 3 runs (37 atoms, 36 k-points): from 12 s (bands at 30 k-points) to 14 s (bands at 126 k-points) on 16 vCPUs (AMD EPYC), summing to 38 s.", "r²SCAN+SOC single point with band energies (37 atoms, 36 k-points, with a search for the band edges over many further k-points): 30 s on 16 vCPUs (AMD EPYC).", "Together these used 24 vCPU-minutes."]}}